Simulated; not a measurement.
{"formula": "BaRuTeO6", "space_group": "P312", "property": "infrared spectrum", "method": {"name": "r²SCAN, from the harmonic vibrations at Γ and the Born charges, with those charges from Berry phases, and with the electronic permittivity in HSE06", "program": "dft", "known_error": "In our tests of r²SCAN on 200 measured infrared and Raman lines of 41 crystals, half of the frequencies were within 1.6% and nine in ten within 7%, soft ones worst, but no intensity was compared with a measurement; none of those tests was on a magnet."}, "notes": ["In our tests HSE06's electronic permittivity was 5% below the measured one in MnO, and 7 to 25% below PBEsol+U's in four oxides.", "By symmetry, the optical modes are 3A1, seen in Raman spectra alone; 5A2, seen in infrared spectra alone; and 8E, seen in both Raman and infrared spectra.", "Only a few kinds of bond are examined in naming a mode's motion, so it may also stretch others.", "The lines are at their harmonic, transverse frequencies. Stability away from Γ wasn't calculated. Intensities are areas, averaged over directions and for a mole of the formula as it's written. A relative one has the largest as 100, and is null where symmetry forbids the line. Brackets give the direction of the field that is absorbed. Only the main shares of the kinetic energy are given.", "The values leave out spin–orbit coupling.", "The remaining notes are on the crystal's structure and ground state.", "The magnetic orders were compared without spin–orbit coupling, which is strong on Ru, and can change which is lowest.", "r²SCAN can choose the wrong magnetic order, or give one to a crystal that really has none."], "caution": "The crystal's structure or ground state is in some doubt; see the notes after the results.", "values": {"infrared_active_lines": 13, "strongest_line_cm-1": 408, "its_intensity_km_per_mol": 2861, "total_intensity_km_per_mol": 5452, "highest_polar_longitudinal_frequency_cm-1": 701, "lines": [{"frequency_cm-1": 90, "symmetry": "E (⊥ c)", "relative_intensity": 5, "raman_active": true, "kinetic_energy": "Ba 70%"}, {"frequency_cm-1": 114, "symmetry": "A2 (∥ c)", "relative_intensity": 4, "raman_active": false, "kinetic_energy": "Ba 62%, O 22%"}, {"frequency_cm-1": 186, "symmetry": "A2 (∥ c)", "relative_intensity": 0, "raman_active": false, "kinetic_energy": "Te 53%, Ru 39%"}, {"frequency_cm-1": 207, "symmetry": "E (⊥ c)", "relative_intensity": 1, "raman_active": true, "kinetic_energy": "O 97%"}, {"frequency_cm-1": 237, "symmetry": "A2 (∥ c)", "relative_intensity": 2, "raman_active": false, "kinetic_energy": "O 85%"}, {"frequency_cm-1": 275, "symmetry": "A1", "relative_intensity": null, "raman_active": true, "kinetic_energy": "O 100%"}, {"frequency_cm-1": 296, "symmetry": "E (⊥ c)", "relative_intensity": 10, "raman_active": true, "kinetic_energy": "O 58%, Te 33%"}, {"frequency_cm-1": 332, "symmetry": "E (⊥ c)", "relative_intensity": 5, "raman_active": true, "kinetic_energy": "Ru 49%, O 39%"}, {"frequency_cm-1": 408, "symmetry": "E (⊥ c)", "relative_intensity": 100, "raman_active": true, "kinetic_energy": "O 86%", "motion": "stretches Ru–O"}, {"frequency_cm-1": 512, "symmetry": "E (⊥ c)", "relative_intensity": 13, "raman_active": true, "kinetic_energy": "O 98%", "motion": "stretches Ru–O"}, {"frequency_cm-1": 545, "symmetry": "A2 (∥ c)", "relative_intensity": 0, "raman_active": false, "kinetic_energy": "O 95%", "motion": "stretches Te–O and Ru–O"}, {"frequency_cm-1": 548, "symmetry": "E (⊥ c)", "relative_intensity": 20, "raman_active": true, "kinetic_energy": "O 96%", "motion": "stretches Te–O"}, {"frequency_cm-1": 586, "symmetry": "A1", "relative_intensity": null, "raman_active": true, "kinetic_energy": "O 100%", "motion": "stretches Te–O and Ru–O"}, {"frequency_cm-1": 623, "symmetry": "A2 (∥ c)", "relative_intensity": 29, "raman_active": false, "kinetic_energy": "O 71%, Ru 17%", "motion": "stretches Ru–O"}, {"frequency_cm-1": 661, "symmetry": "E (⊥ c)", "relative_intensity": 2, "raman_active": true, "kinetic_energy": "O 95%", "motion": "stretches Te–O"}, {"frequency_cm-1": 670, "symmetry": "A1", "relative_intensity": null, "raman_active": true, "kinetic_energy": "O 100%"}]}, "structure": {"cell": {"a": 5.273, "c": 5.759}, "sites": [["Ba", "1a", 0, 0, 0], ["Ru", "1d", "1/3", "2/3", 0.5], ["Te", "1f", "2/3", "1/3", 0.5], ["O", "6l", 0.3905, 0.0066, 0.6917]], "relaxed_in": "r²SCAN", "starting_structure": "a calculated one, made by putting other elements into a structure from the Materials Project or the Crystallography Open Database and relaxing it with the learned potential PET-OMat"}, "ground_state": {"method": "r²SCAN", "program": "dft", "energy_above_hull_meV_per_atom": 0, "magnetic_order": "antiferromagnetic", "kind_of_order_is_decided_in_this_method": false}, "notes_on_the_results": {"notes": ["The Born charges, as means over directions and each element's atoms, are 2.94 for Ba, 3.16 for Ru, 4.88 for Te and −1.83 for O. A line's dipole needn't follow from the mean Born charges, since their principal values run from 2.55 to 3.73 for Ba, from 2.14 to 3.67 for Ru, from 2.34 to 6.16 for Te and from −2.76 to −0.91 for O.", "The remaining notes are on the crystal's structure and ground state.", "The magnetic order is undecided, since the lowest states are too close to rank with confidence.", "The gap depends on the order: in r²SCAN and on the same k-points, another state, with a net moment of 2.0 μB per formula unit, has a gap that is 0.09 eV narrower.", "Without a U, the gap in r²SCAN of a compound with moments on an open d shell can be several times too narrow."]}, "run_times": {"this_property": ["r²SCAN finite-difference Γ-point phonons with their ground state (18 atoms, 196 k-points, spin-polarised): 5.5 min on 16 vCPUs (AMD EPYC).", "r²SCAN single point with Berry-phase polarisation, 10 runs (18 atoms, 196 k-points, spin-polarised): 8 to 49 s each on 16 vCPUs, summing to 6.7 min.", "HSE06 single point (18 atoms, 32 k-points, spin-polarised): 33 s on 16 vCPUs (AMD EPYC).", "HSE06 DFPT permittivity and Born charges with their ground state (18 atoms, 32 k-points, further k-points of its own for the field's response, spin-polarised): 2.7 min on 32 vCPUs (AMD EPYC).", "Together these used 4.9 vCPU-hours."]}}